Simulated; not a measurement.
{"formula": "GeSi", "space_group": "F-43m", "property": "core-level shift in X-ray photoemission", "of": {"line": "Ge 3d", "reference": "germanium, in space group 227"}, "method": {"name": "r²SCAN without spin–orbit coupling, with a core electron taken out of one atom in a supercell of 32 atoms, and the valence electrons relaxed (ΔSCF). Our own script subtracts the reference crystal's result", "program": "VASP 6.6.1, with our DFT code and pydefect 0.10.1 for a charged supercell's images", "known_error": "In our tests on 31 lines of mostly covalent crystals with a gap and no oxygen or halogen, it missed the measured shifts by 0.3 eV on average, usually too high, and by about 0.9 in diamond, AlN and ZnS, while in ionic oxides most shifts were about 1 eV too high."}, "notes": ["The hole leaves the supercell charged. The screening part includes a correction of +0.18 eV for its periodic images, with the electrons' permittivity of 13.0 that our DFT code gives in r²SCAN.", "Counted from the valence band's top, as the known error's measurements of such crystals are too, a shift tells as much of that top as of the atom's charge. Counted from the Fermi level, as most spectra are, the line would lie higher by up to that top's real distance from the conduction band. The top is r²SCAN's, whose error differs between kinds of state, so a small shift between two crystals with unlike tops may be the functional's.", "The reference is counted from its valence band's top, so the shift is higher than it would be from its Fermi level, by up to its gap. The reference's hole is corrected for its periodic images, and that is subtracted with it.", "A positive shift is a higher binding energy than the reference's. The initial-state part is from the level's depth in the ground state, and the screening part is positive where the hole is screened less well than in the reference. Satellites, vibrations and surfaces are left out.", "The level's depth is from the crystal's own cell, and the screening part from two runs of the supercell with the same settings, with the hole and without. There the hole's atom is a species of its own, and the others may have softer PAW files.", "The reference was calculated at its measured structure."], "values": {"binding_energy_from_the_valence_band_top_eV": 29.06, "binding_energy_shift_eV": -0.3, "initial_state_part_eV": -0.44, "screening_part_eV": 0.14, "counted_from": "the valence band's top", "reference_counted_from": "the valence band's top"}, "structure": {"cell": {"a": 5.545}, "sites": [["Ge", "4a", 0, 0, 0], ["Si", "4c", 0.25, 0.25, 0.25]], "relaxed_in": "r²SCAN", "starting_structure": "a calculated one from the Materials Project"}, "ground_state": {"method": "r²SCAN", "program": "our DFT code", "energy_above_hull_meV_per_atom": 13, "magnetic_order": "none"}, "notes_on_the_results": {"notes": ["The remaining notes are on the crystal's structure and ground state.", "At its size, the gap in r²SCAN is typically 20 to 40% too narrow, by our tests, and can be under half the real one."]}, "run_times": {"this_property": ["Our DFT code, r²SCAN DFPT permittivity and Born charges with their ground state (2 atoms, 9×9×9 k-mesh, 12×12×12 k-mesh for the density and further k-points of its own for the field's response): 17 s on 4 vCPUs (AMD EPYC).", "pydefect, image-charge correction, 2 runs: 2 to 3 s each on 4 vCPUs (AMD EPYC).", "Our DFT code, r²SCAN DFPT permittivity and Born charges with their ground state (2 atoms, 9×9×9 k-mesh, further k-points of its own for the field's response): 6 s on 4 vCPUs (AMD EPYC).", "Its runs, timed or not, include those on its reference."]}}